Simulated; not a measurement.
{"material": "amorphous SiO₂/largely crystalline HfO₂ with an oxide layer of 75% Mo and 25% Ba", "family": "dipole layers between amorphous silica and largely crystalline hafnia", "design": {"dopant": "Mo", "codopant": "Ba", "share": 25}, "added_cations_1e14_per_cm2": {"Ba": 1.81, "Mo": 5.44}, "method": "Learned potentials made this structure. NEP89 quenched the two films, and PET-MAD relaxed them, and then, with every mass set to 25 u, melted the middle of the stack at 5000 K, held it at 3200 K for 4.5 ps, cooled it to 1400 K in 9 ps and then to 100 K, and relaxed it. r²SCAN at 500 eV (PAW, Γ point, dipole correction) then relaxed it for up to 12 steps, towards 0.12 eV/Å. Atoms tagged 0 stayed where the potentials put them, and those tagged 2 moved as one body. The undoped stacks' and crystalline oxides' values were calculated beforehand in the DFT code, with the same PAW files. A threshold shift is the vacuum step of a blank, which is the same stack with a layer of HfO₂, less this stack's.", "check_against_measurements": "This method missed its check: for six elements, differences between mean shifts were 0.32 V off, where 0.25 was allowed and predicting no change gives 0.44. That supports a large change's direction, and not its size. The other quantities are unchecked. No measured shift was compared for Ba. No measured shift was compared for Mo.", "limits": "There is no silicon channel, gate metal or fixed charge, and the layer was put at the interface by hand. The potentials have no explicit long-range electrostatics. PET-MAD's energies favour large dipoles more than r²SCAN's do, so it probably exaggerates differences between layers. The slab's free faces can set its gap. The melt's height is fixed by an assumed volume for each oxide, which the added thickness mostly repeats.", "note": "This is one small glass. Its step scatters from glass to glass by 0.6 to 1.2 V, depending on the layer, so only the mean of many is a prediction. A state's shares are as the DFT code divides it among the atoms, and another division would give other shares.", "zero_of_the_shifts": "The blank only adds HfO₂ to HfO₂, which should shift nothing, yet its vacuum step lies 0.26 ± 0.05 V from that of the stack with no layer, for an unknown cause. So the zero of these shifts is unsure by about that much, and those from the blank were mostly more negative than the measured ones.", "threshold_shift_of_all_cells_V": {"mean": -0.727, "standard_error": 0.089, "cells": 125, "mean_from_the_stack_with_no_layer": -0.458}, "r2SCAN": {"vacuum_step_hafnia_less_silica_eV": 0.085, "slab_gap_eV": 2.131, "highest_filled_state_shares": {"O": 0.93, "Si": 0.06, "Hf": 0.0, "Mo": 0.0, "Ba": 0.01}, "lowest_empty_state_shares": {"O": 0.37, "Si": 0.01, "Hf": 0.02, "Mo": 0.6, "Ba": 0.0}, "threshold_shift_V": -0.819, "largest_force_left_eV_per_angstrom": 0.098, "dopants": {"Ba": {"effective_coordination_number": 6.64, "oxygen_bond_angstrom": 2.77, "share_of_its_oxygens_on_Si": 0.36, "share_of_its_oxygens_on_Hf": 0.36}, "Mo": {"effective_coordination_number": 4.44, "oxygen_bond_angstrom": 1.818, "share_of_its_oxygens_on_Si": 0.25, "share_of_its_oxygens_on_Hf": 0.43}}, "Si_O_Si_bridges": 42, "oxygens_on_one_Si": 11, "O_O_bonds": 0}, "structure_from_the_learned_potentials": {"cell_angstrom": [10.5, 10.5, 31.0], "elements": "O O Si O O O O O O O Si O O O Si Si O O Si Si O O Si Si O O Si O Si Si O Si Si Si Si Si O Si Si O Si O Si O O O O O Si O O O O O O Si O O O O O O O Si O O Si O O O O O O Hf Hf Hf O O O Hf O O O O O Hf O O O Hf Hf Hf O O O Hf O O O O O Hf O O O O O O O Hf O O O O Hf O Hf O O Hf Hf O O O Hf O O O O O Hf O Hf Hf Hf Hf O Hf O O O Hf O Hf O O O O O O Mo O Ba Mo O O O Ba O O Mo O O Mo O O O Mo O Mo O O", "tags": "1010001011010010111101101000001110001111111110101111000010000010000101112211222121112211111212222121121221212212111112122111222222211112111222211111111111111111111111111111", "positions_angstrom": [[8.401, 8.667, 10.306], [10.096, 2.97, 6.336], [1.211, 9.72, 11.47], [10.276, 7.886, 8.46], [8.275, 9.634, 7.816], [0.673, 5.413, 7.578], [6.04, 6.468, 10.648], [6.567, 9.819, 5.671], [1.134, 6.232, 10.039], [2.51, 9.418, 20.094], [7.968, 6.648, 6.685], [4.048, 7.439, 14.647], [10.433, 0.871, 7.881], [6.603, 4.826, 8.677], [5.326, 7.968, 13.884], [10.237, 1.318, 6.326], [3.928, 3.839, 13.243], [0.675, 0.688, 12.053], [9.688, 1.238, 12.289], [2.234, 5.49, 11.006], [8.426, 7.992, 5.829], [3.708, 2.093, 11.329], [4.785, 2.949, 12.192], [3.906, 7.888, 8.235], [3.534, 6.376, 11.257], [9.047, 0.356, 5.702], [1.273, 0.52, 8.712], [5.052, 3.951, 6.856], [8.095, 9.594, 6.203], [8.754, 8.41, 8.768], [8.079, 4.684, 10.713], [4.729, 7.409, 10.99], [3.113, 2.644, 9.938], [2.573, 0.771, 6.172], [4.541, 2.48, 7.306], [5.128, 10.182, 6.336], [2.495, 9.156, 12.123], [1.985, 4.415, 16.754], [8.894, 8.961, 11.831], [8.274, 8.064, 12.997], [6.487, 4.989, 10.303], [1.187, 2.994, 16.514], [2.399, 4.162, 13.737], [2.669, 4.18, 10.146], [1.734, 5.078, 12.515], [2.347, 10.496, 7.608], [5.706, 1.902, 13.018], [4.578, 6.407, 8.086], [9.042, 3.572, 10.196], [9.488, 2.0, 13.672], [5.677, 3.876, 11.166], [9.401, 2.341, 11.048], [7.896, 7.128, 8.254], [5.435, 1.147, 7.018], [3.135, 2.264, 6.51], [9.962, 4.317, 7.298], [8.604, 0.057, 12.081], [4.354, 2.448, 8.913], [2.32, 7.533, 7.996], [6.473, 6.124, 6.328], [8.878, 5.3, 6.575], [1.109, 0.936, 5.491], [4.302, 8.352, 9.737], [0.96, 6.769, 8.472], [9.624, 3.639, 8.745], [4.681, 8.892, 7.222], [5.628, 5.337, 7.479], [1.798, 1.883, 9.412], [3.78, 10.468, 5.412], [10.484, 8.694, 11.887], [1.383, 2.924, 13.948], [1.085, 9.905, 9.836], [5.762, 5.735, 23.577], [7.017, 2.233, 25.158], [8.672, 4.15, 20.307], [8.738, 0.332, 20.124], [8.485, 5.737, 23.764], [5.762, 2.234, 23.576], [5.725, 0.484, 25.533], [3.419, 7.411, 20.248], [5.723, 7.49, 25.533], [7.156, 2.84, 19.51], [2.624, 4.797, 15.241], [7.199, 3.977, 21.766], [0.47, 3.986, 25.525], [9.601, 7.486, 24.051], [9.809, 7.186, 15.276], [9.921, 7.511, 21.898], [2.071, 1.976, 19.733], [9.483, 5.983, 17.144], [0.86, 9.264, 21.499], [7.019, 9.232, 25.158], [7.563, 9.184, 19.952], [3.237, 2.236, 23.773], [5.765, 9.231, 23.575], [9.599, 3.986, 24.05], [0.471, 0.485, 25.526], [7.459, 5.786, 19.978], [8.487, 9.235, 23.765], [4.626, 4.051, 21.911], [1.914, 0.587, 21.744], [4.349, 7.488, 24.063], [10.095, 9.309, 19.957], [8.166, 7.484, 25.581], [2.911, 3.986, 25.585], [4.626, 7.447, 21.932], [5.723, 3.988, 25.534], [9.994, 5.721, 20.001], [8.164, 3.986, 25.577], [1.762, 9.234, 25.158], [9.923, 3.999, 21.952], [0.469, 7.486, 25.526], [7.165, 7.499, 21.752], [0.92, 5.57, 17.068], [6.038, 5.753, 21.472], [7.098, 0.657, 21.371], [0.668, 2.247, 21.449], [0.513, 5.73, 23.569], [8.89, 4.181, 18.117], [1.763, 5.733, 25.157], [7.018, 5.736, 25.158], [4.529, 0.422, 21.733], [4.146, 0.267, 18.739], [9.87, 0.469, 21.923], [9.6, 0.486, 24.052], [3.234, 9.238, 23.772], [2.91, 0.486, 25.588], [3.235, 5.737, 23.771], [0.509, 2.234, 23.571], [8.166, 0.484, 25.58], [4.351, 0.486, 24.064], [4.491, 2.348, 20.079], [8.68, 7.483, 20.198], [5.988, 2.383, 21.437], [6.095, 9.172, 21.37], [4.351, 3.988, 24.061], [1.904, 3.896, 21.439], [3.355, 4.134, 19.967], [4.707, 5.679, 19.914], [0.512, 9.231, 23.57], [8.483, 2.235, 23.764], [1.764, 2.235, 25.157], [2.909, 7.486, 25.586], [0.841, 5.756, 21.46], [6.459, 6.844, 14.244], [8.937, 7.43, 18.192], [3.49, 7.474, 18.075], [3.404, 9.66, 16.49], [3.346, 0.538, 14.023], [2.181, 5.819, 19.909], [8.394, 6.606, 14.294], [8.957, 5.371, 13.296], [1.819, 8.576, 14.557], [5.012, 0.658, 14.303], [9.162, 2.38, 16.212], [5.177, 1.326, 15.834], [0.562, 0.484, 15.419], [5.203, 5.746, 16.486], [6.523, 3.107, 16.862], [5.823, 9.493, 14.339], [0.148, 2.111, 15.231], [1.931, 7.524, 21.694], [5.009, 8.694, 19.755], [4.39, 9.01, 17.759], [5.189, 8.215, 12.278], [8.125, 0.871, 18.148], [3.147, 4.222, 17.856], [3.278, 0.717, 20.253], [9.715, 2.253, 20.026], [7.867, 2.62, 17.766], [7.935, 5.616, 15.852], [5.847, 8.485, 17.02]]}, "structure_after_r2SCAN": {"cell_angstrom": [10.5, 10.5, 31.0], "elements": "O O Si O O O O O O O Si O O O Si Si O O Si Si O O Si Si O O Si O Si Si O Si Si Si Si Si O Si Si O Si O Si O O O O O Si O O O O O O Si O O O O O O O Si O O Si O O O O O O Hf Hf Hf O O O Hf O O O O O Hf O O O Hf Hf Hf O O O Hf O O O O O Hf O O O O O O O Hf O O O O Hf O Hf O O Hf Hf O O O Hf O O O O O Hf O Hf Hf Hf Hf O Hf O O O Hf O Hf O O O O O O Mo O Ba Mo O O O Ba O O Mo O O Mo O O O Mo O Mo O O", "tags": "1010001011010010111101101000001110001111111110101111000010000010000101112211222121112211111212222121121221212212111112122111222222211112111222211111111111111111111111111111", "positions_angstrom": [[8.437, 8.753, 10.286], [10.096, 2.97, 6.336], [1.242, 9.793, 11.497], [10.276, 7.886, 8.46], [8.275, 9.634, 7.816], [0.673, 5.413, 7.578], [6.09, 6.609, 10.586], [6.567, 9.819, 5.671], [1.111, 6.26, 10.026], [2.427, 10.298, 19.893], [7.968, 6.648, 6.685], [4.036, 7.982, 14.738], [10.433, 0.871, 7.881], [6.603, 4.826, 8.677], [5.305, 8.269, 13.844], [10.237, 1.318, 6.326], [3.923, 4.051, 13.208], [0.749, 0.775, 12.078], [9.776, 1.364, 12.318], [2.244, 5.533, 10.95], [8.426, 7.992, 5.829], [3.748, 2.227, 11.358], [4.798, 3.155, 12.187], [3.906, 7.888, 8.235], [3.567, 6.393, 11.154], [9.047, 0.356, 5.702], [1.273, 0.52, 8.712], [5.052, 3.951, 6.856], [8.095, 9.594, 6.203], [8.754, 8.41, 8.768], [8.109, 4.792, 10.693], [4.735, 7.475, 10.96], [3.122, 2.676, 9.946], [2.573, 0.771, 6.172], [4.541, 2.48, 7.306], [5.128, 10.182, 6.336], [2.527, 9.258, 12.166], [1.951, 5.047, 16.63], [8.916, 9.097, 11.806], [8.199, 8.214, 12.909], [6.52, 5.113, 10.285], [1.077, 3.653, 16.512], [2.407, 4.403, 13.708], [2.64, 4.213, 10.083], [1.698, 5.187, 12.436], [2.347, 10.496, 7.608], [5.861, 2.238, 12.989], [4.578, 6.407, 8.086], [9.098, 3.682, 10.224], [9.586, 2.099, 13.706], [5.641, 4.059, 11.117], [9.531, 2.51, 11.114], [7.896, 7.128, 8.254], [5.435, 1.147, 7.018], [3.135, 2.264, 6.51], [9.962, 4.317, 7.298], [8.678, 0.206, 12.028], [4.354, 2.448, 8.913], [2.32, 7.533, 7.996], [6.473, 6.124, 6.328], [8.878, 5.3, 6.575], [1.109, 0.936, 5.491], [4.289, 8.411, 9.709], [0.96, 6.769, 8.472], [9.624, 3.639, 8.745], [4.681, 8.892, 7.222], [5.628, 5.337, 7.479], [1.829, 1.876, 9.413], [3.78, 10.468, 5.412], [10.496, 8.8, 11.92], [1.44, 3.147, 14.006], [1.089, 9.927, 9.854], [5.71, 6.63, 23.349], [6.965, 3.128, 24.93], [8.592, 4.992, 20.076], [8.668, 1.207, 19.937], [8.434, 6.632, 23.536], [5.711, 3.129, 23.348], [5.673, 1.379, 25.305], [3.34, 8.292, 20.07], [5.672, 8.385, 25.305], [7.073, 3.663, 19.329], [2.585, 5.237, 15.095], [7.136, 4.871, 21.548], [0.418, 4.881, 25.297], [9.55, 8.381, 23.823], [9.782, 7.599, 15.138], [9.852, 8.351, 21.629], [2.012, 2.893, 19.558], [9.534, 6.725, 17.169], [0.802, 10.148, 21.273], [6.967, 10.127, 24.93], [7.489, 10.069, 19.732], [3.186, 3.131, 23.545], [5.714, 10.126, 23.347], [9.548, 4.88, 23.822], [0.419, 1.38, 25.298], [7.4, 6.654, 19.706], [8.435, 10.13, 23.537], [4.568, 4.944, 21.676], [1.87, 1.47, 21.542], [4.298, 8.383, 23.835], [10.026, 10.198, 19.743], [8.115, 8.379, 25.353], [2.86, 4.881, 25.357], [4.578, 8.328, 21.717], [5.672, 4.883, 25.306], [9.946, 6.558, 19.634], [8.113, 4.881, 25.349], [1.71, 10.129, 24.93], [9.854, 4.918, 21.702], [0.418, 8.38, 25.298], [7.109, 8.372, 21.501], [0.968, 6.288, 16.878], [5.99, 6.641, 21.24], [7.04, 1.525, 21.19], [0.614, 3.13, 21.236], [0.461, 6.625, 23.341], [8.862, 4.878, 17.954], [1.712, 6.628, 24.929], [6.967, 6.631, 24.93], [4.47, 1.292, 21.518], [4.02, 1.158, 18.516], [9.827, 1.346, 21.707], [9.548, 1.381, 23.824], [3.183, 10.133, 23.544], [2.859, 1.381, 25.36], [3.184, 6.632, 23.543], [0.458, 3.128, 23.343], [8.114, 1.379, 25.352], [4.299, 1.381, 23.836], [4.429, 3.198, 19.897], [8.612, 8.386, 19.93], [5.947, 3.256, 21.22], [6.033, 10.052, 21.16], [4.3, 4.883, 23.833], [1.831, 4.786, 21.292], [3.286, 4.982, 19.848], [4.651, 6.556, 19.683], [0.46, 10.126, 23.342], [8.431, 3.13, 23.536], [1.712, 3.13, 24.929], [2.858, 8.381, 25.358], [0.739, 6.64, 21.215], [6.373, 7.103, 14.248], [8.944, 8.336, 17.943], [3.363, 8.344, 17.937], [3.184, 10.465, 16.363], [3.581, 0.892, 13.984], [2.126, 6.675, 19.729], [8.306, 6.89, 14.33], [8.786, 5.492, 13.508], [1.774, 9.016, 14.694], [5.248, 0.948, 14.252], [9.037, 3.143, 16.022], [5.518, 1.495, 15.824], [0.459, 1.025, 15.825], [5.231, 6.54, 16.769], [6.379, 3.821, 16.679], [5.985, 9.77, 14.086], [0.106, 2.586, 15.301], [1.853, 8.399, 21.494], [4.924, 9.586, 19.561], [4.247, 9.892, 17.597], [5.131, 8.307, 12.233], [8.012, 1.662, 17.966], [3.12, 4.943, 17.735], [3.216, 1.608, 20.061], [9.653, 3.108, 19.834], [7.769, 3.385, 17.546], [7.871, 6.271, 16.035], [5.698, 9.333, 16.868]]}, "run_times": ["melt and quench of 2 cells with the learned potential PET-MAD, 64 runs (172 atoms): 2,215 to 5,011 s each on 4 vCPUs (AMD EPYC, Intel Xeon).", "r²SCAN relaxation, 128 runs (172 atoms): 112 to 2,247 s each on 16 vCPUs (AMD EPYC, Intel Xeon).", "HSE06 single point, 4 runs (172 atoms): 556 to 752 s each on 16 vCPUs (AMD EPYC, Intel Xeon)."]}